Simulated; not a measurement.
{"formula": "YPtSb", "space_group": "F-43m", "property": "shifts of the vibrations at Γ with pressure", "method": {"name": "harmonic modes at Γ, from force constants by perturbation theory in r²SCAN, in cells with 2% less and more volume, with the shape and atoms relaxed", "program": "The DFT code, with our own scripts for the modes and their slopes", "known_error": "In our tests on 14 insulators without moments, half of 62 measured slopes, all under 10 cm⁻¹ per GPa, were met within 0.4, and nine in ten within 1.1."}, "notes": ["A Grüneisen parameter is −d ln ν/d ln V, and a slope is that times the frequency over the bulk modulus, both at zero pressure and 0 K.", "In our tests, two codes' Grüneisen parameters differed by up to 0.15 for lines above 170 cm⁻¹, and mostly by up to 0.4 for those from 90 to 150, and none under 90 was compared. For a line near 90 cm⁻¹ that pressure softens fast, they were −5.9 and −4.4.", "Polar modes are taken at their transverse frequencies.", "The values leave out spin–orbit coupling.", "The remaining notes are on the crystal's structure and ground state.", "The ground state's two gaps alone don't show whether spin–orbit coupling has inverted the bands.", "With spin–orbit coupling a gap in r²SCAN is usually too narrow, unless the bands are inverted, so it needn't be nearer the real one than the gap without."], "caution": "The crystal's structure or ground state is in some doubt; see the notes after the results.", "structure": {"cell": {"a": 6.585}, "sites": [["Y", "4a", 0, 0, 0], ["Pt", "4c", 0.25, 0.25, 0.25], ["Sb", "4b", 0.5, 0.5, 0.5]], "relaxed_in": "r²SCAN", "starting_structure": "a measured one from the Crystallography Open Database"}, "values": {"highest_mode_slope_cm-1_per_GPa": 3.1, "highest_mode_gruneisen_parameter": 1.84, "least_gruneisen_parameter_of_modes_from_50_cm-1": 1.84, "modes": [{"frequency_cm-1": 125, "symmetry": "T2", "allowed_in": "Raman and infrared", "gruneisen_parameter": 2.7, "slope_cm-1_per_GPa": 3.1, "kinetic_energy_and_motion": "Sb 52%, Pt 46%; stretches Pt–Sb"}, {"frequency_cm-1": 184, "symmetry": "T2", "allowed_in": "Raman and infrared", "gruneisen_parameter": 1.84, "slope_cm-1_per_GPa": 3.1, "kinetic_energy_and_motion": "Y 76%, Sb 18%"}], "bulk_modulus_GPa": 108}, "ground_state": {"method": "r²SCAN", "program": "dft", "energy_above_hull_meV_per_atom": 0, "magnetic_order": "none"}, "notes_on_the_results": {"notes": ["A separate calculation of its harmonic spectrum, by frozen waves, found no imaginary mode at its own wavevectors.", "The remaining notes are on the crystal's structure and ground state.", "Without spin–orbit coupling, a narrow gap in r²SCAN of a compound of Sb, Te, Hg or Tl can be too wide as well as too narrow."]}, "run_times": {"this_property": ["r²SCAN relaxation in a fixed cell, 3 runs (3 atoms, 8×8×8 k-mesh, 1 step): 6 to 7 s each on 4 vCPUs (AMD EPYC), summing to 20 s.", "r²SCAN DFPT Γ-point phonons with their ground state, 3 runs (3 atoms, 8×8×8 k-mesh): 13 to 18 s each on 4 vCPUs (AMD EPYC), summing to 48 s.", "Together these used 4.5 vCPU-minutes."]}}